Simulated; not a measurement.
{"material": "amorphous Ta₇₉Si₁₂La₉ oxide", "nominal_atomic_percent": {"La": 2.69, "O": 70.15, "Si": 3.58, "Ta": 23.58}, "how_its_cells_were_made": "The learned potential PET-MAD-S 1.6 cooled 6 melts of about 99 atoms (starting temperature 3800 to 4500 K) at 84 to 98 K/ps, with its pressure corrected to DFT's, to 45% of their starting temperature, and then to 300 K in a few ps. VASP, in r²SCAN+rVV10 without spin, then relaxed each glass's atoms and volume at 0 K. Springs kept the hot anions from pairing. So fast a quench leaves more disorder than a real glass has, and the composition may really crystallise or unmix.", "cell": "Number 2 of 6. One cell's values scatter about the glass's.", "atoms_in_the_cell": {"La": 2, "O": 69, "Si": 3, "Ta": 24}, "structure": {"method": "A learned potential's quench, last relaxed in r²SCAN+rVV10 by our DFT code.", "cubic_cell_side_angstrom": 11.276, "positions_angstrom": {"La": [[5.72, 6.0, 3.41], [8.35, 10.86, 2.81]], "O": [[10.76, 0.33, 2.63], [2.81, 4.38, 2.24], [0.37, 2.64, 9.41], [8.74, 7.75, 9.74], [2.67, 9.13, 6.67], [3.39, 5.72, 10.88], [1.7, 0.2, 9.59], [7.33, 8.53, 0.47], [0.66, 5.31, 3.88], [1.97, 1.53, 7.21], [0.38, 9.64, 7.87], [10.91, 5.17, 9.18], [9.71, 6.51, 4.65], [9.62, 9.15, 1.71], [2.02, 8.44, 9.85], [4.08, 8.29, 1.36], [4.68, 8.56, 10.23], [4.31, 4.38, 4.72], [4.9, 5.69, 7.63], [7.61, 9.92, 9.67], [5.24, 3.39, 10.57], [9.05, 0.53, 8.0], [3.32, 6.64, 3.64], [6.44, 6.38, 10.32], [0.8, 9.32, 2.9], [5.12, 7.34, 5.55], [10.9, 3.57, 0.81], [3.28, 10.98, 2.3], [6.34, 8.07, 8.09], [5.78, 11.09, 2.62], [10.23, 9.02, 5.51], [1.73, 7.33, 1.04], [7.93, 5.76, 7.8], [8.5, 11.12, 0.43], [2.08, 3.65, 5.59], [8.89, 2.06, 2.5], [1.33, 8.01, 4.94], [10.55, 6.65, 2.16], [4.09, 1.63, 8.95], [5.65, 1.76, 4.43], [2.85, 1.53, 4.17], [1.08, 11.11, 5.09], [7.86, 7.7, 5.88], [6.69, 1.06, 9.55], [8.38, 2.96, 5.32], [2.65, 2.97, 10.82], [10.77, 1.82, 6.14], [8.58, 0.11, 5.06], [6.3, 8.35, 3.11], [4.45, 2.45, 1.77], [5.47, 5.04, 1.13], [2.69, 3.85, 8.27], [8.77, 4.98, 10.28], [6.65, 5.1, 5.59], [1.26, 1.54, 1.49], [5.02, 3.15, 6.86], [6.93, 3.84, 9.07], [10.18, 10.52, 10.01], [10.86, 8.33, 10.93], [2.7, 6.07, 6.05], [10.14, 7.1, 7.22], [1.11, 10.12, 0.52], [6.9, 3.81, 3.43], [0.4, 2.68, 3.85], [7.84, 3.92, 1.04], [9.12, 2.23, 10.23], [9.54, 4.41, 3.05], [3.88, 9.28, 4.21], [7.02, 1.95, 7.0]], "Si": [[8.23, 3.55, 2.56], [10.44, 5.7, 3.48], [9.47, 7.61, 5.82]], "Ta": [[8.46, 0.48, 9.8], [8.93, 1.38, 6.28], [0.78, 9.5, 5.98], [2.23, 2.06, 9.12], [3.83, 4.0, 0.57], [9.39, 6.27, 8.79], [10.93, 2.23, 2.28], [3.18, 7.56, 11.07], [0.74, 9.89, 9.69], [3.22, 7.87, 5.4], [6.45, 6.69, 6.82], [2.53, 4.96, 4.0], [6.48, 8.28, 9.97], [4.37, 1.24, 3.12], [1.34, 1.83, 5.51], [9.03, 9.21, 11.14], [6.49, 3.19, 5.41], [4.87, 9.38, 2.66], [3.62, 4.55, 6.85], [6.8, 4.63, 10.86], [1.36, 11.0, 2.1], [5.8, 2.41, 8.62], [10.36, 3.66, 10.31], [0.14, 8.18, 1.54]]}}, "density": {"method": "The volume that VASP's r²SCAN+rVV10 gave after the learned potential's quench.", "known_error": "It was 4% from the measured density (root mean square) in 45 oxide glasses and dense films.", "g_per_cm3": 6.73}, "thermal_conductivity": {"method": "Calculated by the harmonic theory of Allen and Feldman, in r²SCAN+rVV10 without spin, by our plane-wave PAW DFT code. That relaxed the cell's atoms again at its volume, to 0.003 eV/Å, and found its force constants by perturbation theory, at 500 eV and Γ. They were interpolated to 4×4×4 wavevectors, with the long-ranged forces of the Born charges. A mode's diffusivity sums its couplings to the others by the heat flux, and we gave that sum's delta function a Gaussian's standard deviation of 1.1 meV, which is four spacings of the lower half of the modes. The modes have Bose–Einstein statistics, and the structure is frozen at every temperature. Anharmonicity, the long free paths of sound waves, any electrons' heat and a film's interfaces are left out.", "known_error": "It usually reads low, and it failed its check on films. For about 55 bulk oxide glasses at room temperature, it gave a median 0.8 of the measured value, and 0.65 to 1.1 for eight in ten. About a quarter of those were measured as diffusivities, which we multiplied by our own heat capacities. For 19 oxide and nitride films the median was 0.8 too, but that range was 0.5 to 1.6, and it predicted the changes between one laboratory's films no better than assuming none. In–Zn and In–Ga–Zn oxides read 0.45 to 0.75, and no oxide of Hf or Zr could be checked. Other temperatures are nearly unchecked, and the cold values can be much lower still, as Si₃N₄'s was at 100 K.", "at_300_k_w_per_m_k": 0.621, "along_x_y_and_z_at_300_k_w_per_m_k": [0.625, 0.606, 0.632], "by_temperature_w_per_m_k": {"100 K": 0.337, "150 K": 0.446, "200 K": 0.523, "250 K": 0.579, "300 K": 0.621, "400 K": 0.676, "500 K": 0.708, "600 K": 0.729}}, "dielectric_response": {"method": "Perturbation theory in r²SCAN+rVV10 by our DFT code, on a shifted 2×2×2 mesh, with the ions' part from the harmonic modes at Γ. One soft mode can dominate that part in a cell.", "known_error": "These weren't themselves checked against measurements. In 356 oxide cells both constants were a median 2% above those of a method in VASP, whose static constant erred by about 25% against measured oxides. That one was 1.6 to 1.8 times too high for five of nine films with much La or Zr, and only 0.4 to 0.6 of the four highest measured constants, those of Nb₂O₅, SrTa₂O₆, LaLuO₃ and a bismuth borate.", "electronic_dielectric_constant": 3.92, "static_dielectric_constant": 16.5, "mean_born_charges_e": {"La": 4.39, "O": -2.4, "Si": 4.05, "Ta": 6.04}}, "run_times": ["r²SCAN+rVV10 relaxation, perturbation theory with a field and Allen–Feldman sums in our DFT code (98 atoms): 603 s on 16 vCPUs (AMD EPYC)."]}